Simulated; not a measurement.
{"material": "amorphous SiO₂/largely crystalline HfO₂ with an oxide layer of Tc", "family": "dipole layers between amorphous silica and largely crystalline hafnia", "design": {"dopant": "Tc", "codopant": null, "share": 50}, "added_cations_1e14_per_cm2": {"Tc": 7.26}, "method": "Learned potentials made this structure. NEP89 quenched the two films, and PET-MAD relaxed them, and then, with every mass set to 25 u, melted the middle of the stack at 5000 K, held it at 3200 K for 4.5 ps, cooled it to 1400 K in 9 ps and then to 100 K, and relaxed it. r²SCAN at 500 eV (PAW, Γ point, dipole correction) then relaxed it for up to 12 steps, towards 0.12 eV/Å. Atoms tagged 0 stayed where the potentials put them, and those tagged 2 moved as one body. The undoped stacks' and crystalline oxides' values were calculated beforehand in the DFT code, with the same PAW files. A threshold shift is the vacuum step of a blank, which is the same stack with a layer of HfO₂, less this stack's. In trials with Tc alone, no chain of bonds joined the silica to the hafnia in 8 of 11 cells. The shift of such a cell is that of two separate faces with the oxide between them, and not of a bonded gate stack.", "check_against_measurements": "This method missed its check: for six elements, differences between mean shifts were 0.32 V off, where 0.25 was allowed and predicting no change gives 0.44. That supports a large change's direction, and not its size. The other quantities are unchecked. No measured shift was compared for Tc.", "limits": "There is no silicon channel, gate metal or fixed charge, and the layer was put at the interface by hand. The potentials have no explicit long-range electrostatics. PET-MAD's energies favour large dipoles more than r²SCAN's do, so it probably exaggerates differences between layers. The slab's free faces can set its gap. The melt's height is fixed by an assumed volume for each oxide, which the added thickness mostly repeats.", "note": "This is one small glass. Its step scatters from glass to glass by 0.6 to 1.2 V, depending on the layer, so only the mean of many is a prediction. A state's shares are as the DFT code divides it among the atoms, and another division would give other shares.", "zero_of_the_shifts": "The blank only adds HfO₂ to HfO₂, which should shift nothing, yet its vacuum step lies 0.26 ± 0.05 V from that of the stack with no layer, for an unknown cause. So the zero of these shifts is unsure by about that much, and those from the blank were mostly more negative than the measured ones.", "r2SCAN": {"vacuum_step_hafnia_less_silica_eV": -0.89, "slab_gap_eV": 1.812, "highest_filled_state_shares": {"O": 0.95, "Si": 0.0, "Hf": 0.05, "Tc": 0.0}, "lowest_empty_state_shares": {"O": 0.46, "Si": 0.0, "Hf": 0.03, "Tc": 0.51}, "threshold_shift_V": -0.492, "largest_force_left_eV_per_angstrom": 0.119, "dopants": {"Tc": {"effective_coordination_number": 3.97, "oxygen_bond_angstrom": 1.723, "share_of_its_oxygens_on_Si": 0.06, "share_of_its_oxygens_on_Hf": 0.44}}, "Si_O_Si_bridges": 47, "oxygens_on_one_Si": 2, "O_O_bonds": 0}, "structure_from_the_learned_potentials": {"cell_angstrom": [10.5, 10.5, 32.0], "elements": "O O O O O O O O Si O Si O O O Si O Si O O Si O Si O O Si Si Si O O O Si O O O Si O Si O O O Si O O O O O O O O Si Si Si Si O Si O O O O Si O O Si O Si O Si O O O Si Si Hf O O Hf Hf O O O O Hf O O O O O Hf O Hf O O O O Hf O O Hf O Hf O Hf O O O O O O Hf O O O O Hf Hf Hf O Hf O O Hf O O O Hf O Hf O O O Hf Hf O O Hf O Hf O O O Hf O Hf O O O O O O O O O O O O Tc O O O O O O O Tc O Tc O O Tc Tc Tc O Tc O Tc O O O O O", "tags": "001010101101101100101000000111100101010101101000101000101111001110101011212122221212212111121121211212122211222212112122112122122122112111121211111111111111111111111111111111111111", "positions_angstrom": [[5.346, 7.885, 5.323], [6.791, 5.822, 5.724], [6.562, 0.975, 10.152], [0.037, 2.566, 6.539], [6.273, 6.009, 11.946], [3.437, 4.273, 7.958], [8.685, 5.182, 11.985], [1.665, 0.792, 5.571], [3.785, 8.7, 11.183], [8.764, 10.145, 9.855], [1.586, 2.216, 6.333], [7.254, 4.954, 9.74], [0.55, 9.181, 10.419], [2.336, 8.826, 7.07], [7.291, 10.329, 9.23], [1.658, 3.331, 9.71], [7.77, 0.373, 6.172], [4.191, 5.452, 5.7], [6.927, 3.249, 11.687], [1.474, 7.513, 7.546], [4.946, 1.682, 12.121], [8.383, 5.905, 5.993], [7.542, 0.557, 7.768], [5.347, 9.317, 7.52], [9.937, 8.491, 5.783], [5.214, 8.133, 8.634], [2.143, 9.734, 5.708], [0.389, 3.833, 11.839], [5.819, 7.026, 14.295], [4.088, 8.046, 9.728], [10.011, 10.33, 10.838], [5.153, 6.782, 7.719], [8.458, 3.424, 7.859], [2.345, 1.964, 11.832], [2.932, 2.97, 8.773], [3.58, 10.284, 10.973], [5.375, 6.476, 6.122], [7.454, 8.424, 12.737], [8.534, 5.994, 7.618], [2.437, 7.942, 11.615], [9.028, 3.075, 6.361], [7.286, 0.707, 12.637], [9.847, 4.866, 9.639], [8.937, 9.77, 5.873], [0.309, 6.568, 11.358], [9.098, 7.178, 5.247], [3.725, 9.862, 5.268], [1.899, 6.135, 6.766], [6.574, 8.822, 9.411], [8.52, 4.809, 8.729], [6.16, 7.424, 12.757], [2.922, 4.879, 6.527], [5.168, 9.394, 5.891], [10.449, 7.977, 7.238], [8.111, 9.876, 13.051], [0.84, 8.941, 5.004], [4.95, 8.331, 12.214], [0.074, 1.354, 10.736], [9.564, 9.994, 12.367], [1.078, 2.604, 11.043], [6.382, 10.398, 5.458], [2.355, 1.893, 7.72], [1.181, 7.706, 10.617], [3.969, 2.186, 9.744], [6.481, 1.682, 11.619], [8.192, 1.866, 5.664], [3.7, 1.388, 11.16], [2.261, 3.598, 5.736], [1.584, 7.203, 9.127], [8.988, 4.465, 5.509], [10.11, 5.121, 11.227], [7.234, 4.819, 11.368], [3.881, 2.447, 26.57], [1.378, 0.762, 23.366], [2.592, 4.2, 26.94], [5.307, 7.455, 21.244], [1.216, 4.199, 25.471], [0.093, 9.449, 25.174], [7.873, 5.942, 24.98], [7.868, 9.444, 24.979], [6.883, 2.865, 21.209], [3.878, 9.447, 26.571], [5.407, 6.214, 17.046], [5.346, 5.948, 25.173], [5.032, 7.697, 26.992], [9.367, 2.122, 14.784], [2.62, 9.447, 24.988], [8.092, 2.382, 22.859], [0.598, 8.582, 16.297], [2.226, 6.16, 19.232], [1.492, 6.427, 14.69], [7.838, 7.696, 26.932], [6.836, 0.738, 23.38], [7.372, 1.412, 16.518], [1.215, 7.7, 25.472], [6.667, 7.574, 23.306], [2.587, 0.697, 26.942], [0.139, 7.666, 21.588], [1.418, 7.628, 23.318], [3.883, 5.947, 26.568], [9.31, 4.17, 23.199], [6.467, 4.198, 25.466], [9.946, 0.313, 16.858], [10.278, 7.7, 26.996], [5.034, 4.198, 26.993], [2.59, 7.7, 26.944], [1.634, 5.982, 21.289], [9.199, 0.517, 22.656], [9.126, 9.447, 26.563], [2.623, 5.951, 24.987], [0.096, 2.449, 25.174], [5.342, 9.449, 25.176], [0.414, 4.587, 19.523], [9.128, 2.448, 26.564], [0.219, 0.885, 21.377], [7.872, 9.423, 22.865], [5.029, 0.698, 26.995], [2.695, 9.548, 22.872], [7.836, 0.7, 26.928], [10.276, 0.698, 26.992], [0.348, 9.382, 18.314], [5.125, 4.248, 19.819], [7.839, 4.2, 26.941], [6.768, 4.208, 23.324], [6.459, 0.699, 25.463], [7.87, 2.456, 24.98], [2.818, 2.238, 22.897], [0.099, 5.95, 25.179], [10.281, 4.196, 26.994], [9.224, 7.789, 23.081], [1.213, 0.699, 25.47], [9.128, 5.946, 26.566], [1.356, 3.164, 16.164], [3.131, 8.555, 15.074], [6.462, 7.699, 25.462], [6.597, 9.12, 21.325], [2.816, 6.097, 22.93], [3.876, 7.933, 22.628], [10.492, 0.356, 19.504], [2.621, 2.445, 24.989], [8.104, 5.95, 22.896], [5.344, 2.449, 25.175], [0.194, 4.192, 21.694], [3.846, 0.585, 22.636], [6.416, 7.914, 19.24], [4.609, 5.632, 22.204], [2.326, 9.922, 18.175], [2.778, 4.423, 18.273], [9.359, 3.085, 17.585], [1.549, 2.475, 21.368], [7.851, 7.17, 16.284], [5.096, 10.191, 17.866], [3.699, 2.017, 16.991], [0.799, 7.704, 19.424], [8.31, 9.979, 14.676], [3.857, 10.37, 18.978], [9.509, 2.588, 21.281], [6.773, 5.786, 21.233], [4.446, 3.243, 22.228], [9.563, 5.926, 21.405], [8.238, 5.297, 18.74], [9.005, 8.932, 20.895], [1.693, 4.265, 23.273], [2.907, 3.492, 16.738], [1.23, 9.492, 21.495], [8.761, 0.904, 15.749], [2.579, 6.93, 17.305], [4.121, 9.302, 20.321], [9.682, 4.627, 18.189], [5.696, 4.173, 21.379], [7.668, 9.064, 19.587], [3.825, 1.419, 19.638], [1.96, 7.594, 15.796], [10.347, 5.634, 16.999], [6.539, 6.237, 15.808], [3.898, 6.752, 19.933], [8.873, 8.651, 18.359], [7.284, 0.146, 19.238], [3.743, 4.394, 15.576], [7.081, 4.676, 15.486]]}, "structure_after_r2SCAN": {"cell_angstrom": [10.5, 10.5, 32.0], "elements": "O O O O O O O O Si O Si O O O Si O Si O O Si O Si O O Si Si Si O O O Si O O O Si O Si O O O Si O O O O O O O O Si Si Si Si O Si O O O O Si O O Si O Si O Si O O O Si Si Hf O O Hf Hf O O O O Hf O O O O O Hf O Hf O O O O Hf O O Hf O Hf O Hf O O O O O O Hf O O O O Hf Hf Hf O Hf O O Hf O O O Hf O Hf O O O Hf Hf O O Hf O Hf O O O Hf O Hf O O O O O O O O O O O O Tc O O O O O O O Tc O Tc O O Tc Tc Tc O Tc O Tc O O O O O", "tags": "001010101101101100101000000111100101010101101000101000101111001110101011212122221212212111121121211212122211222212112122112122122122112111121211111111111111111111111111111111111111", "positions_angstrom": [[5.346, 7.885, 5.323], [6.791, 5.822, 5.724], [6.562, 0.985, 10.152], [0.037, 2.566, 6.539], [6.292, 6.053, 11.923], [3.437, 4.273, 7.958], [8.685, 5.182, 11.974], [1.665, 0.792, 5.571], [3.788, 8.7, 11.186], [8.758, 10.146, 9.862], [1.586, 2.216, 6.333], [7.254, 4.963, 9.731], [0.544, 9.183, 10.423], [2.336, 8.826, 7.07], [7.289, 10.334, 9.233], [1.658, 3.33, 9.706], [7.77, 0.373, 6.172], [4.191, 5.452, 5.7], [6.899, 3.276, 11.675], [1.474, 7.513, 7.546], [4.941, 1.683, 12.118], [8.383, 5.905, 5.993], [7.542, 0.557, 7.768], [5.347, 9.317, 7.52], [9.937, 8.491, 5.783], [5.214, 8.133, 8.634], [2.143, 9.734, 5.708], [0.389, 3.829, 11.833], [5.876, 7.016, 14.302], [4.1, 8.036, 9.736], [10.007, 10.337, 10.84], [5.153, 6.782, 7.719], [8.458, 3.424, 7.859], [2.34, 1.954, 11.821], [2.932, 2.97, 8.773], [3.588, 10.281, 10.958], [5.375, 6.476, 6.122], [7.445, 8.477, 12.736], [8.534, 5.994, 7.618], [2.435, 7.949, 11.608], [9.028, 3.075, 6.361], [7.301, 0.751, 12.636], [9.846, 4.859, 9.637], [8.937, 9.77, 5.873], [0.31, 6.565, 11.35], [9.098, 7.178, 5.247], [3.725, 9.862, 5.268], [1.899, 6.135, 6.766], [6.572, 8.828, 9.408], [8.52, 4.809, 8.729], [6.173, 7.451, 12.762], [2.922, 4.879, 6.527], [5.168, 9.394, 5.891], [10.449, 7.977, 7.238], [8.115, 9.918, 13.061], [0.84, 8.941, 5.004], [4.941, 8.338, 12.231], [0.07, 1.358, 10.717], [9.568, 10.021, 12.374], [1.077, 2.602, 11.036], [6.382, 10.398, 5.458], [2.355, 1.893, 7.72], [1.178, 7.711, 10.616], [3.968, 2.185, 9.741], [6.475, 1.702, 11.616], [8.192, 1.866, 5.664], [3.699, 1.384, 11.154], [2.261, 3.598, 5.736], [1.585, 7.211, 9.126], [8.988, 4.465, 5.509], [10.111, 5.118, 11.223], [7.229, 4.84, 11.359], [4.027, 2.444, 26.553], [1.509, 0.762, 23.343], [2.738, 4.198, 26.923], [5.429, 7.43, 21.201], [1.361, 4.196, 25.454], [0.239, 9.447, 25.157], [8.019, 5.94, 24.963], [8.014, 9.442, 24.962], [7.047, 2.877, 21.172], [4.024, 9.444, 26.554], [5.552, 6.28, 17.088], [5.492, 5.946, 25.156], [5.178, 7.695, 26.974], [9.362, 2.161, 14.795], [2.765, 9.445, 24.971], [8.23, 2.37, 22.833], [0.699, 8.612, 16.255], [2.351, 6.17, 19.196], [1.622, 6.49, 14.635], [7.983, 7.693, 26.915], [6.982, 0.735, 23.349], [7.435, 1.432, 16.594], [1.361, 7.698, 25.455], [6.809, 7.575, 23.301], [2.733, 0.695, 26.925], [0.274, 7.67, 21.566], [1.558, 7.628, 23.303], [4.029, 5.944, 26.551], [9.451, 4.172, 23.182], [6.612, 4.196, 25.448], [10.017, 0.324, 16.832], [10.424, 7.697, 26.978], [5.18, 4.195, 26.976], [2.735, 7.698, 26.927], [1.766, 5.986, 21.262], [9.338, 0.5, 22.621], [9.272, 9.444, 26.546], [2.769, 5.948, 24.97], [0.242, 2.447, 25.157], [5.488, 9.447, 25.158], [0.542, 4.58, 19.496], [9.274, 2.446, 26.547], [0.363, 0.884, 21.352], [8.011, 9.412, 22.838], [5.175, 0.696, 26.978], [2.828, 9.548, 22.855], [7.982, 0.698, 26.911], [10.422, 0.696, 26.975], [0.485, 9.388, 18.284], [5.274, 4.278, 19.813], [7.985, 4.198, 26.924], [6.899, 4.205, 23.291], [6.605, 0.697, 25.446], [8.016, 2.454, 24.963], [2.944, 2.238, 22.877], [0.244, 5.948, 25.162], [10.426, 4.194, 26.977], [9.367, 7.796, 23.065], [1.359, 0.696, 25.453], [9.274, 5.944, 26.549], [1.6, 3.212, 16.018], [3.244, 8.624, 15.049], [6.608, 7.696, 25.445], [6.736, 9.081, 21.285], [2.944, 6.099, 22.908], [4.004, 7.934, 22.573], [10.678, 0.359, 19.471], [2.767, 2.443, 24.971], [8.232, 5.953, 22.875], [5.489, 2.447, 25.158], [0.324, 4.194, 21.679], [3.966, 0.591, 22.596], [6.535, 7.902, 19.182], [4.736, 5.626, 22.194], [2.474, 9.903, 18.1], [2.915, 4.463, 18.196], [9.564, 3.045, 17.532], [1.688, 2.471, 21.344], [7.967, 7.206, 16.203], [5.232, 10.195, 17.788], [3.991, 2.163, 16.838], [0.925, 7.723, 19.402], [8.311, 10.032, 14.692], [3.999, 10.367, 18.903], [9.65, 2.583, 21.271], [6.906, 5.802, 21.216], [4.582, 3.213, 22.176], [9.692, 5.926, 21.396], [8.365, 5.241, 18.653], [9.134, 8.923, 20.858], [1.838, 4.266, 23.249], [3.125, 3.598, 16.625], [1.367, 9.487, 21.482], [8.799, 0.938, 15.777], [2.686, 6.971, 17.257], [4.26, 9.324, 20.261], [9.834, 4.596, 18.142], [5.841, 4.161, 21.368], [7.79, 9.032, 19.544], [3.925, 1.431, 19.516], [2.077, 7.646, 15.753], [10.519, 5.616, 16.975], [6.64, 6.256, 15.812], [4.012, 6.765, 19.899], [9.001, 8.646, 18.326], [7.408, 0.121, 19.222], [3.932, 4.584, 15.506], [7.172, 4.688, 15.517]]}, "run_times": ["melt and quench of 2 cells with the learned potential PET-MAD, 64 runs (180 atoms): 2,883 to 8,793 s each on 4 vCPUs (AMD EPYC, Intel Xeon).", "r²SCAN relaxation, 114 runs (180 atoms): 167 to 1,161 s each on 16 vCPUs (AMD EPYC, Intel Xeon).", "HSE06 single point, 4 runs (180 atoms): 916 to 1,909 s each on 16 vCPUs (AMD EPYC, Intel Xeon).", "r²SCAN relaxation (180 atoms): 895 s on 16 vCPUs (AMD EPYC)."]}